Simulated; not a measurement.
{"formula": "Li5CrBr8", "space_group": "Cmmm", "property": "lattice thermal conductivity", "of": {"temperature_K": 300}, "method": {"name": "the phonons' Boltzmann equation with three-phonon, four-phonon and isotope scattering but none by spins, and wave-like tunnelling between branches, on forces from r²SCAN+U", "program": "The DFT code, phono3py 4.13 and FourPhonon 1.3, with our own scripts for the force constants", "known_error": "In our tests near 300 K, some in PBEsol, crystals that were too anharmonic for this method or had imaginary modes came out at 0.3 to 4 times the measured value."}, "notes": ["The crystal is taken as perfectly ordered, and any mixing of its elements on one kind of site, as in a solid solution, would usually lower the conductivity, and greatly if their masses differ widely.", "The forces are those of the ferromagnetic state that was calculated, at 0 K. Heat that the spins carry is left out, and so is their scattering of phonons. That scattering would lower the lattice's part, above all where the spins are disordered. In our test at 300 K, MnF₂, MnO and MnTe, and NiO and Fe₂O₃ with a U, came out at 0.7 to 1.4 times their measured conductivities, but Cr₂O₃ at 3.4 times.", "An element's sites are numbered in the order in which the structure lists them.", "Wavevectors q are in the reciprocal axes of the conventional cell.", "The remaining notes are on the crystal's structure and ground state.", "In our tests on five chlorides and bromides, the gap in r²SCAN with a U was up to 1.5 eV too narrow.", "r²SCAN+U can choose the wrong magnetic order, or give one to a crystal that really has none."], "caution": "Some of these results are doubtful; see the notes after them.", "structure": {"cell": {"a": 7.745, "b": 10.825, "c": 7.715}, "sites": [["Li", "2a", 0, 0, 0], ["Li", "8m", 0.25, 0.25, 0.2337], ["Cr", "2d", 0, 0, 0.5], ["Br", "4i", 0, 0.2522, 0], ["Br", "4j", 0, 0.234, 0.5], ["Br", "8o", 0.2316, 0, 0.2682]], "relaxed_in": "r²SCAN+U (U = 1 eV on Cr)", "starting_structure": "a calculated one, made by putting other elements into a structure from the Materials Project or the Crystallography Open Database and relaxing it with the learned potential PET-OMat"}, "values": {"conductivity_W_per_m_K": null}, "ground_state": {"method": "r²SCAN+U", "program": "dft", "energy_above_hull_meV_per_atom": 4, "magnetic_order": "ferromagnetic", "kind_of_order_is_decided_in_this_method": false}, "notes_on_the_results": {"notes": ["The conductivity isn't settled, since at 300 K the calculated widths of its phonons are on average 14.0% of their frequencies, and we trust this perturbation theory only up to 8%. Without four-phonon scattering, whose calculated rates are unsure once they are so high, the mean width would be 6.6%. The fitted force constants give no imaginary phonon.", "The solution itself came to 0.80 W/(m K), as a mean over directions. That and the figures below may be far off, and count as no values. In our tests, crystals that were too anharmonic mostly came out at 0.4 to 0.9 times their measured conductivities, but CuI at 4 times. The force constants were fitted to the forces in 100 randomly displaced supercells, with Born charges found by perturbation theory with PBEsol+U, on the crystal as relaxed in that, with a U of 2.8 eV on Cr.", "By direction, the solution came to 0.71 W/(m K) along a, 0.67 along b and 1.00 along c.", "The heat capacity is 1.70 MJ/(m³ K). In displacements as large as classical thermal motion's, the cubic forces are 23% of the harmonic ones. The strongest bonds set that figure, which says little of a loosely held atom. Over all the modes, most of which carry little heat, the phonons' widths are on average 14.0% of their frequencies, and would be 6.6% without four-phonon scattering. Four-phonon collisions make 18% of the scattering of those that carry the heat.", "Half of the heat is carried by phonons below 36 cm⁻¹, and nine tenths below 93, in a spectrum that reaches 336 and whose widest gap runs from 143 to 167. Half is carried by free paths of over 7.9 nm, in modes that hold 1.2% of the heat capacity. Half is carried by phonons that are faster than 1.7 km/s, and half by those that live longer than 4.5 ps. These medians follow whichever modes still carry the heat, so more scattering can raise them.", "By frequency, in steps of 20 cm⁻¹ from zero, the shares of the heat are 19, 37, 23, 6, 7, 2 and 1%, with 5% above 140. By branch, counted from the lowest at each wavevector, the first 6 carry 17, 33, 25, 3, 2 and 1%, and the other 36 together 19%.", "These are the 8 modes with the largest shares of the heat on this mesh of 490 wavevectors, each with its number of equivalent wavevectors, its frequency, speed and lifetime, and their joint share: branch 2 at q = (1/7, 0, 1/7), ×4, 18 cm⁻¹, 1.9 km/s, 31 ps, 3.2%; branch 2 at q = (1/7, 1/5, 1/7), ×8, 22 cm⁻¹, 1.9 km/s, 14 ps, 2.7%; branch 3 at q = (1/7, 1/5, 0), ×4, 28 cm⁻¹, 3.0 km/s, 9.6 ps, 2.4%; branch 3 at q = (0, 0, 1/7), ×2, 22 cm⁻¹, 3.4 km/s, 12 ps, 2.4%; branch 3 at q = (1/7, 0, 0), ×2, 19 cm⁻¹, 2.8 km/s, 18 ps, 2.3%; branch 3 at q = (0, 1/5, 1/7), ×4, 29 cm⁻¹, 3.1 km/s, 8.3 ps, 2.3%; branch 3 at q = (1/7, 1/5, 1/7), ×8, 33 cm⁻¹, 2.7 km/s, 6.1 ps, 2.3%; branch 2 at q = (0, 0, 1/7), ×2, 12 cm⁻¹, 2.0 km/s, 33 ps, 2.2%. The modes nearest Γ also stand for the longer waves that the mesh misses, so their shares, and those of the lowest frequencies, depend on the mesh. The four-phonon rates are sampled at random, so the lifetime and share of a mode that is scattered mostly that way can be far off.", "It would be 18% higher without four-phonon scattering, the same with one isotope of each element, and the same by relaxation times, which treat every collision as resisting the flow. Tunnelling between modes gives 26% of it, or 0.21 W/(m K), which is left out of the shares of the heat above. Our own correction for the longest sound waves, which phono3py's mesh samples poorly, gives 9% of the conductivity. In grains of 100 nm, whose walls scatter every phonon, it is 0.72 W/(m K), or 90% as much. That includes 0.21 W/(m K) of tunnelling, which was calculated again with the walls' scattering added to the modes' widths. Of the heat in those grains, tunnelling aside, half is carried below 40 cm⁻¹ and nine tenths below 98, and the lowest three branches carry 71%. With tunnelling, the conductivity within such a grain is 0.63 W/(m K) along a, 0.61 along b and 0.91 along c. Tunnelling isn't calculated again for the mean values without four-phonon scattering and with one isotope of each element, but is held at 0.21 W/(m K).", "By the fitted force constants, the lowest optical mode at Γ is 59 cm⁻¹, moving the atoms mostly along a, with 89% of its kinetic energy on Br (60% on Br1 and 21% on Br2); and the lowest mode of the waves that double the cell, at q = (1/2, 1/2, 0), is 32 cm⁻¹, with 88% of its kinetic energy on Br (50% on Br3 and 20% on Br2). Under 40 cm⁻¹ the fit can be off by tens of cm⁻¹, and can hide a weak instability. A mode can be low because its atoms are heavy, so these shares needn't show which atom is held most loosely.", "At 300 K its phonons are strongly damped. Heat then also shifts their frequencies, which is left out, and can change the value by a third or more.", "A separate calculation of its harmonic spectrum, by frozen waves, found no imaginary mode at its own wavevectors.", "The remaining notes are on the crystal's structure and ground state.", "The magnetic order is undecided, since the lowest states are too close to rank with confidence.", "The gap depends on the order: in r²SCAN+U and on the same k-points, another state, with opposed spins and no net moment, has a gap that is 0.10 eV wider."]}, "run_times": {"this_property": ["Drawing of randomly displaced supercells: 2 s on 4 vCPUs (AMD EPYC).", "r²SCAN+U single point, 104 runs (spin-polarised): from 7 s (42 atoms, 4 k-points) to 40 s (70 atoms, 4 k-points) on 16 vCPUs (Intel Xeon), summing to 33 min.", "PBEsol+U single point, 2 runs (14 atoms, spin-polarised): 14 s (36 k-points) and 30 s (128 k-points) on 4 vCPUs (Intel Xeon).", "PBEsol+U relaxation (14 atoms, 36 k-points, spin-polarised, 6 steps): 30 s on 4 vCPUs (Intel Xeon).", "PBEsol+U single point with band energies, 3 runs (14 atoms, 128 k-points, spin-polarised): from 13 s (bands at 54 k-points) to 23 s (bands at 35 k-points) on 16 vCPUs (Intel Xeon), summing to 59 s.", "PBEsol+U single point with band energies (14 atoms, 128 k-points, bands at 15 k-points, spin-polarised): 61 s on 4 vCPUs (Intel Xeon).", "PBEsol+U DFPT permittivity and Born charges with their ground state (14 atoms, 48 k-points, further k-points of its own for the field's response, spin-polarised): 32 s on 16 vCPUs (Intel Xeon).", "phono3py and FourPhonon, phonon Boltzmann transport with three-phonon scattering and randomly sampled four-phonon processes, after a fit of force constants to given forces (14 atoms, 490 three-phonon q-points): 3.2 min on 16 vCPUs (AMD EPYC).", "Together these used 10 vCPU-hours."]}}